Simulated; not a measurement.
{"formula": "BaAuGaGe2", "space_group": "I-4m2", "property": "optical response and colour of a metal", "method": {"name": "r²SCAN", "program": "dft", "known_error": "In our tests on 21 metals, its reflectance near 633 nm missed the measured one by 4 percentage points in the median, but by 19 to 28 in copper, TiN and AuAl₂, and in an earlier test by 38 in VN."}, "notes": ["The spectrum is that of independent particles, without local fields or spin–orbit coupling. The free electrons' damping isn't calculated, but taken as 0.1 eV. The transitions between bands are smeared by 0.1 eV, and their lifetimes, which would smooth peaks and dips, are left out.", "A reflectance is a flat surface's at normal incidence, and the colour is that of its mirror reflection in daylight. They and ε are means over polarisations. The film is free-standing and has that mean ε, and the sunlight is AM1.5G. The sphere is far smaller than the wavelength, and a value for a range is a mean over photon energy.", "r²SCAN puts the filled d bands of Au too high, so any transitions from them begin too low, in a true metal by some tenths of an eV.", "The lowest plasmon is taken as the first energy at which ε₁ rises through zero with an ε₂ under 2, or under 5 if that zero is sharp. The strongest peak of energy loss can lie far higher. Over 8 eV ε₁ often grazes zero, so the plasmon can be many eV wide, and another zero could have counted. Its energy hasn't been tested against measurement."], "values": {"unscreened_plasma_energy_of_free_electrons_eV": 3.9, "least_unscreened_plasma_energy_over_polarisations_eV": 3.58, "polarisation_of_plasmon_and_onset": "across c", "lowest_plasmon_eV": 12.58, "interband_onset_eV": null, "reflectance_percent": {"450 nm": 55, "550 nm": 58, "633 nm": 56, "650 nm": 56}, "permittivity_at_633_nm": {"ε1": 1.4, "ε2": 24}, "interband_ε2": {"0.5 eV": 69, "0.75 eV": 39, "1 eV": 19, "1.25 eV": 24, "1.5 eV": 23, "2 eV": 24, "3 eV": 15, "5 eV": 6.8}, "colour_CIELAB": {"L*": 80, "a*": -1, "b*": 2, "C*": 3}, "sunlight_absorbed_by_an_opaque_piece_percent": 42, "daylight_through_a_10_nm_film_percent": 20, "width_of_hyperbolic_range_eV": 0.0, "absorption_of_a_small_sphere_in_water_um2_per_um3": {"400 to 700 nm": 14, "700 to 1350 nm": 5.7}, "mean_interband_ε2_from_800_to_2500_nm": 31}, "structure": {"cell": {"a": 4.659, "c": 10.49}, "sites": [["Ba", "2a", 0, 0, 0], ["Au", "2c", 0, 0.5, 0.25], ["Ga", "2d", 0, 0.5, 0.75], ["Ge", "4e", 0, 0, 0.3766]], "relaxed_in": "r²SCAN", "starting_structure": "a calculated one from the Alexandria database"}, "ground_state": {"method": "r²SCAN", "program": "dft", "energy_above_hull_meV_per_atom": 55, "magnetic_order": "none"}, "notes_on_the_results": {"notes": ["The free electrons' plasma energy is 3.90 eV (4.0 across c and 3.6 along c). The plasmon is given for light polarised across c, where the crystal conducts best. That polarisation's ε₁ first rises through zero at 1.36 eV, but with an ε₂ of 16 that is too damped to count as a plasmon. The lowest zero that is sharp, or has little loss, is the plasmon at 12.58 eV.", "For light polarised across c, the ε₂ of the transitions between bands is already over 1 at 0.3 eV, the lowest energy that is looked at, so no onset is given. A clear window, in which it stays under 1 just above the plasmon, is looked for only where the plasmon lies under 5 eV.", "At 633 nm, by axis, ε is 4.0 + 23i across c and −3.9 + 26i along c. Depending on the polarisation, it reflects 54% across c and 61% along c, a contrast of 7 points.", "The absorption of a small sphere of it in water has no strong, clear peak between 0.5 and 5 eV, but rises to 75 μm² per μm³ by 5 eV. The sphere's plasmon needs ε₁ near −3.5 and a small ε₂.", "From 0.73 eV to 1.36 eV, ε₁ is negative for one polarisation and positive for another, and that is the widest of several such stretches. But to count as hyperbolic it has to be larger in size than ε₂ in both, and no such range is 0.05 eV wide. Within that stretch it comes nearest at 1.04 eV, where ε is −16 + 18i across c and 20 + 23i along c."]}, "run_times": {"this_property": ["r²SCAN single point with independent-particle optics (5 atoms, 600 k-points, 74 bands, k·p interpolation between the k-points): 53 s on 4 vCPUs (Intel Xeon)."]}}